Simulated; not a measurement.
{"formula": "BaIrSn2Ge", "space_group": "I4mm", "property": "electric field gradients and quadrupole couplings", "method": {"name": "r²SCAN", "program": "dft", "known_error": "These runs use's own PAW data, which differ from the ground state's."}, "notes": ["The gradients are for atoms at rest. Vzz is the tensor's principal value of largest size. A coupling is the size of eQVzz/h, for the isotope's tabulated quadrupole moment Q (Stone, IAEA, INDC(NDS)-0833, 2021).", "Spin–orbit coupling is left out, which can move the gradients at and beside Ir and Sn. In our tests it moved some heavy elements' by next to nothing, and Bi's in Bi₂Se₃ by over half."], "caution": "Some of these results are doubtful; see the notes after them.", "structure": {"cell": {"a": 4.779, "c": 10.905}, "sites": [["Ba", "2a", 0, 0, 0], ["Ir", "2a", 0, 0, 0.3515], ["Sn", "4b", 0, 0.5, 0.2438], ["Ge", "2a", 0, 0, 0.5705]], "relaxed_in": "r²SCAN", "starting_structure": "a calculated one from the Open Quantum Materials Database"}, "values": {"sites": {"Ba": {"Vzz_1e21_V_per_m2": 3.3, "asymmetry": 0.0, "isotope": "137Ba", "quadrupole_coupling_size_MHz": 18.8, "highest_NQR_line_MHz": 9.42}, "Ir": {"Vzz_1e21_V_per_m2": -1.78, "asymmetry": 0.0, "Vzz_axis": "along c (towards a neighbouring Ge)", "isotope": "191Ir", "quadrupole_coupling_size_MHz": 35.0, "highest_NQR_line_MHz": 17.5}, "Sn": {"Vzz_1e21_V_per_m2": 29.4, "asymmetry": 0.12}, "Ge": {"Vzz_1e21_V_per_m2": -11.0, "asymmetry": 0.0, "isotope": "73Ge", "quadrupole_coupling_size_MHz": 52.2, "highest_NQR_line_MHz": 8.71}}}, "ground_state": {"method": "r²SCAN", "program": "dft", "energy_above_hull_meV_per_atom": 0, "magnetic_order": "none"}, "notes_on_the_results": {"notes": ["At Ir, a coarser mesh of k-points changes the gradient by 10%.", "By Löwdin's projections in the DFT code, Ir's d orbitals hold 8.18 electrons, and dxy + dx²−y² − (dxz + dyz)/2 − dz² is 0.00, with z along the axis of Vzz. These counts move charge from anions to cations, so they compare only between sites with like neighbours, and to about 0.03 electron. A positive imbalance makes Vzz more positive, but uneven p orbitals, which aren't counted, often outweigh it.", "The gradient at Ir is less sure than the known error says.", "At Ba, Sn and Ge, a coarser mesh of k-points may change the gradient by up to a quarter, or by 0.04 × 10²¹ V/m² where it is small."]}, "run_times": {"this_property": ["r²SCAN single point with electric field gradients (5 atoms, 3,200 k-points): 50 s on 4 vCPUs (Intel Xeon).", "r²SCAN single point with electric field gradients on a coarser k-mesh as a check (5 atoms, 1,600 k-points): 27 s on 4 vCPUs (Intel Xeon).", "r²SCAN single point (5 atoms, 864 k-points): 23 s on 4 vCPUs (AMD EPYC).", "Together these used 6.7 vCPU-minutes."]}}